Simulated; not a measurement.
{"formula": "TaFeIrPt", "space_group": "Pmmm", "property": "relaxed structure and formation energy", "method": {"name": "r²SCAN", "program": "dft", "known_error": "On magnetic metals in our tests, it missed measured formation enthalpies by 0.08 eV per atom and volumes by 2% on average. Its competing phases and elements may have used any of our builds. Put on one zero, their energies agreed within 0.13 meV per atom in nine of ten, but about one magnetic run in fifty ended in another state."}, "notes": ["A learned potential took the relaxation's first steps, and DFT finished it. No distortion of lower symmetry was looked for, except any that an order of spins or orbitals brings, so the crystal may be unstable against one.", "The values with spin–orbit coupling rest on a further run, with no atom moved and the spins started along c. All the others leave it out.", "The hull is built from a list of measured and predicted phases of these elements, in the same method. Most of those were relaxed by a learned potential and then loosely by DFT, which in a few left the potential's cell as it was.", "In our tests the cohesive energies of 22 transition metals missed by 0.4 eV per atom on average, and a compound carries its elements' errors in proportion.", "The states at the Fermi level are averaged over about 0.1 eV.", "Our list of phases has no other structure of this formula, so none was compared.", "r²SCAN puts the magnetic metals Cr, Fe and Co too low in energy beside many of their compounds, so one that has been made can seem unstable, most of all where that element is among its competing phases. In our tests, the formation energies of CoSb, Co₂P, Zr₂Co, HfCo₂, FeGe, FeSi and Cr₃Si lay about 0.1 to 0.2 eV per atom above measured ones, but those of Pt's alloys with Cr or Fe (CrPt₃, FePt, FePt₃ and Fe₃Pt) lay about as far below.", "r²SCAN can give a metal moments that are too large, or that the real one lacks, and can choose the wrong order."], "values": {"formation_energy_eV_per_atom": -0.538, "energy_above_hull_meV_per_atom": 42, "cohesive_energy_eV_per_atom": 6.89, "band_gap_eV": 0.0, "states_at_fermi_level_per_eV_per_atom": 0.33, "unenhanced_sommerfeld_coefficient_mJ_per_K2_per_mol_of_atoms": 0.79, "density_g_per_cm3": 17.79, "volume_Å3_per_atom": 14.56, "magnetic_order": "ferromagnetic", "kind_of_order_is_decided_in_this_method": true, "net_moment_μB_per_formula_unit": 1.96, "formation_energy_with_spin_orbit_eV_per_atom": -0.537, "band_gap_with_spin_orbit_eV": 0.0, "states_at_fermi_level_with_spin_orbit_per_eV_per_atom": 0.34, "dimensions_of_bonding": 3, "is_polar": false, "nearest_neighbours_Å": {"Fe–Pt": 2.72, "Ta–Ir": 2.72}, "neighbours": {"Ta": "4 Ir at 2.72 Å, 4 Pt at 2.75 Å and 4 Fe at 2.76 Å [cuboctahedron]", "Fe": "4 Pt at 2.72 Å, 4 Ir at 2.75 Å and 4 Ta at 2.76 Å [cuboctahedron]", "Ir": "4 Ta at 2.72 Å, 4 Fe at 2.75 Å and 4 Pt at 2.76 Å [cuboctahedron]", "Pt": "4 Fe at 2.72 Å, 4 Ta at 2.75 Å and 4 Ir at 2.76 Å [cuboctahedron]"}, "shortest_distances_of_other_pairs_Å": {"Ta–Ta": 3.84, "Fe–Fe": 3.84, "Ir–Ir": 3.84, "Pt–Pt": 3.84}, "lowest_mixture_of_other_formulas": [{"formula": "TaIr2", "space_group": "I4_1/amd", "share_of_atoms": 0.328, "formation_energy_eV_per_atom": -0.723, "structure_is_from": "our own calculations"}, {"formula": "TaPt2", "space_group": "Cmcm", "share_of_atoms": 0.328, "formation_energy_eV_per_atom": -0.817, "structure_is_from": "the Materials Project"}, {"formula": "Fe8Pt", "space_group": "R-3", "share_of_atoms": 0.281, "formation_energy_eV_per_atom": -0.118, "structure_is_from": "our own calculations"}, {"formula": "TaIr", "space_group": "Cmcm", "share_of_atoms": 0.062, "formation_energy_eV_per_atom": -0.652, "structure_is_by_analogy": true}], "energy_above_that_mixture_meV_per_atom": 42}, "structure": {"cell": {"a": 3.847, "b": 3.838, "c": 3.945}, "sites": [["Ta", "1a", 0, 0, 0], ["Fe", "1d", 0.5, 0, 0.5], ["Ir", "1f", 0.5, 0.5, 0], ["Pt", "1g", 0, 0.5, 0.5]], "relaxed_in": "r²SCAN", "before_relaxation": {"source": "a calculated one from the Alexandria database", "space_group": "Pmmm", "cell": {"a": 3.86, "b": 3.87, "c": 3.949}, "sites": [["Ta", "1a", 0, 0, 0], ["Fe", "1d", 0.5, 0, 0.5], ["Ir", "1f", 0.5, 0.5, 0], ["Pt", "1g", 0, 0.5, 0.5]]}}, "notes_on_the_results": {"notes": ["The formation energy is relative to bcc Ta, ferromagnetic bcc Fe, fcc Ir and fcc Pt.", "The TaIr in the mixture lies 11 meV per atom below a measured form, which is in space group Pmma (COD 1523600)."]}, "run_times": {"relaxation_and_ground_state": ["The learned potential PET-OMat, first guess at the structure, which DFT may not use (4 atoms): 12 s on 4 vCPUs (AMD EPYC).", "r²SCAN single point, 2 runs (4 atoms, spin-polarised): 11 s (150 k-points) and 24 s (686 k-points, light settings) on 4 vCPUs (AMD EPYC).", "r²SCAN relaxation, 7 runs (spin-polarised): from 10 s (4 atoms, 640 k-points, 5 steps) to 1.7 min (16 atoms, 864 k-points, 5 steps) on 16 vCPUs (AMD EPYC), summing to 3.9 min.", "r²SCAN single point, 15 runs (light settings): from 8 s (4 atoms, 686 k-points) to 21 s (8 atoms, 392 k-points, spin-polarised) on 4 vCPUs (AMD EPYC), summing to 3.6 min.", "r²SCAN single point, 3 runs (spin-polarised): from 16 s (16 atoms, 196 k-points, light settings) to 63 s (16 atoms, 864 k-points) on 16 vCPUs (AMD EPYC), summing to 1.7 min.", "r²SCAN single point with band energies (4 atoms, 3,456 k-points, bands at 559 k-points, spin-polarised): 19 s on 16 vCPUs (AMD EPYC).", "r²SCAN single point with density of states (4 atoms, 2,662 k-points, spin-polarised): 17 s on 16 vCPUs (AMD EPYC).", "r²SCAN+SOC single point with density of states (4 atoms, 2,662 k-points): 35 s on 16 vCPUs (AMD EPYC).", "Together these used 2.1 vCPU-hours."]}}